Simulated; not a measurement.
{"formula": "CeAm2N3", "space_group": "Immm", "property": "plasma frequency and Fermi velocity", "method": {"name": "r²SCAN", "program": "The DFT code and BoltzTraP2 26.3.1", "known_error": "In our tests on 28 metals, its plasma frequencies missed the measured ones by 13% in the median and were mostly too high, most of all in the magnets Fe and FeSn, at 1.7 and 2.6 times the measured."}, "notes": ["BoltzTraP2 interpolated the bands from 408 irreducible k-points. The sums over the Fermi surface are at 300 K, without spin–orbit coupling. The plasma frequency is Drude's, unscreened. All electrons are taken to have one mean free path λ, which isn't calculated. Correlations that make electrons heavier are left out.", "In reality an actinide's 5f bands are much changed by spin–orbit coupling and by correlation, which are left out, so these figures are only a rough guide wherever those bands reach the Fermi level.", "These are the figures of the magnetic order that is given, and can change much with that order.", "Where Ce's 4f states lie at the Fermi level, their correlation can make the real velocity and plasma frequency far lower.", "The remaining notes are on the crystal's structure and ground state.", "Nearly all the compounds of Am from which the hull is built are copies of like elements' compounds, so a missing competing phase is likelier than usual.", "r²SCAN leaves the 4f electron of trivalent Ce at the Fermi level, which can make an insulator a metal. A partly filled 4f shell has several states in r²SCAN, and a calculation can end in one that is up to 0.1 eV per atom above the lowest.", "A partly filled 5f shell has several states in r²SCAN, and a calculation can end in one that is up to 0.1 eV per atom above the lowest, with another gap and another ranking of the magnetic orders. In our tests, r²SCAN's volumes for metals with moments on americium ran from 4 to 15% too large. In our tests against measurement, r²SCAN bound trivalent americium too weakly, by about 0.8 eV for each Am atom, and tetravalent by 0.4. So it can make americium divalent where it really isn't.", "The ground state's moments on americium are the spins alone, without the orbital moments that spin–orbit coupling brings. In trivalent americium, the usual kind, the orbital moment cancels the spin, so americium may really have no moment.", "DFT can miss strong correlation in the 5f bands of americium, so the real states at the Fermi level may be quite different.", "r²SCAN can give a metal moments that are too large, or that the real one lacks, and can choose the wrong order."], "caution": "The crystal's structure or ground state is in some doubt; see the notes after the results.", "values": {"plasma_frequency_eV": 1.69, "rms_fermi_velocity_1e5_m_per_s": 1.41, "resistivity_times_mean_free_path_1e-16_ohm_m2": 25.8, "lowest_plasma_frequency_eV": 1.06, "highest_plasma_frequency_eV": 2.11, "resistivity_times_mean_free_path_along_best_axis_1e-16_ohm_m2": 17.1, "resistivity_times_mean_free_path_along_worst_axis_1e-16_ohm_m2": 55.5, "spin_polarisation_of_current_percent": 81}, "structure": {"cell": {"a": 3.568, "b": 5.035, "c": 10.658}, "sites": [["Ce", "2a", 0, 0, 0], ["Am", "4i", 0, 0, 0.3321], ["N", "2d", 0.5, 0, 0.5], ["N", "4j", 0.5, 0, 0.1624]], "relaxed_in": "r²SCAN", "starting_structure": "a guess, made by putting other elements into another crystal's structure, with its cell estimated from like compounds, by learned potentials and a fit to DFT's volumes"}, "ground_state": {"method": "r²SCAN", "program": "dft", "energy_above_hull_meV_per_atom": 8, "magnetic_order": "ferromagnetic"}, "notes_on_the_results": {"notes": ["The plasma frequency is 2.11 eV along b, 1.71 along a and 1.06 along c, with a root mean square of 1.69.", "The resistivity times λ is 17.1 × 10⁻¹⁶ Ω m² along b, 25.1 along a and 55.5 along c, with a harmonic mean of 25.8.", "The mean plasma frequency is 1.60 eV for the majority spin and 0.52 eV for the minority spin, which add in squares. In these sums the two spins have 0.84 and 0.03 states per eV and atom, with root-mean-square velocities of 1.36 and 2.39 × 10⁵ m/s. With one relaxation time, the current's spin polarisation is 81%, in favour of the majority spin.", "The remaining notes are on the crystal's structure and ground state.", "Spin–orbit coupling takes the ground state's density of states at the Fermi level from 0.89 to 1.21 per eV per atom. So large a change may come from a sharp peak, and is then unreliable."]}, "run_times": {"this_property": ["r²SCAN single point with band energies, 3 runs (6 atoms, 960 k-points, spin-polarised): from 46 s (bands at 162 k-points) to 68 s (bands at 320 k-points) on 16 vCPUs (Intel Xeon), summing to 3.0 min.", "BoltzTraP2, band interpolation and Boltzmann transport, 2 runs (6 atoms, 13 bands): 6 s (162 irreducible k-points) and 6 s (408 irreducible k-points) on 4 vCPUs (Intel Xeon).", "Together these used 49 vCPU-minutes."]}}